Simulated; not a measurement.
{"property": "core-level binding energies and their shifts (XPS)", "surface": "bare amorphous InGaZnO₄", "species": "AlEt3 (triethylaluminium), after a reaction on the surface. It is split into C4H10Al (bonded to the surface's O) and C2H5 (bonded to the surface's Ga). Within the adsorbate 1 Al–C bond opened. Within the slab 1 Ga–O bond opened and 1 Zn–O bond formed.", "structure_from": "r²SCAN+rVV10 in our DFT code relaxed it, after a search with a learned potential. That search was for the whole adsorbate and met this product on the way, so other products may lie lower, and the barrier to it wasn't calculated. In that functional it lies at -4.35 eV from the clean slab and the free adsorbate.", "series": ["Core levels of the products of the adsorption of compounds of Al on bare amorphous InGaZnO₄, changing the ligands", "Core levels of the products of the adsorption of the compounds MEt3 on bare amorphous InGaZnO₄, changing the central atom M"], "slab": "The slab was cut from a glass that the learned potential PET-MAD-S 1.6 quenched from the melt, and that r²SCAN+rVV10 relaxed to zero stress. Its lower part is held, and carries three split water molecules. That potential placed the water, and annealed the slab, and r²SCAN+rVV10 then chose among several forms. Here its cell has 51 O, 12 Zn, 12 In, 12 Ga, 21 H, Al and 6 C in all, on 1.16 nm², which makes 0.86 of the added species per nm². This is one patch of 1.2 nm² of one glass, whose sites differ from each other and from other patches'.", "definition": "A binding energy is the energy that takes one electron out of that atom's core shell, with the other electrons relaxed and the nuclei held, as in the main line of an X-ray photoelectron spectrum (XPS). It counts from the clean face's vacuum level, with the substrate's own lines held where they are on the clean face, as spectra are aligned in practice. A measured spectrum counts from the sample's Fermi level, and so lies several eV lower, so it's the distances between the lines here, the substrate's included, that compare with one. A shift is this line less the other, so that a positive one is a higher binding energy. Its initial-state part is the change in the depth of the shell's Kohn–Sham level without a hole, and its final-state part is the rest, which is negative where the hole is better screened. Satellites, multiplets and vibrations are left out.", "method": "Plane-wave PAW DFT in VASP 6.6.1, in r²SCAN, HSE06 and PBEsol, all on that one structure, with a cutoff of 450 eV, real-space projectors, Gaussian smearing of 0.05 eV, the Γ point, and the Coulomb kernel cut off across the vacuum. The PAW files are O, Zn, In_d, Ga_d, H, Al_GW and C. Each energy is the difference of two self-consistent total energies, with and without the hole (ΔSCF). The hole is spherical and has no spin, and the rest of the core is frozen. The runs have no spin. The electron leaves the slab. Our own classical correction turns the thin slab, with a hole in every cell, into a thick solid with one hole. It treats the hole as a charge in a layered dielectric (after Komsa and Pasquarello, Phys. Rev. Lett. 110, 095505, 2013), whose permittivity is the slab's own answer to a field in r²SCAN. With a hole the bands' fillings are held, with few or no empty bands, so VASP's warnings of too few bands and of their order are expected. The energy is minimised until a step gains under 3 meV, or for at most 16 steps (twice, if those still gain over 30), in PBEsol from the ground state's orbitals, and then in each other functional from the last one's. That aims at the state which grows out of the ground state, though where the hole pulls an empty level down, electrons can drift into it. Charges are Bader's, from critic2, and count the hole's own. They're only a rough guide to a shift, since a hole makes its atom's basin swell, and the border between two atoms of one element moves easily. So a species' gain of Bader electrons overstates what the hole draws from the slab, most of all where its atom is bonded to the surface. A bond here is a distance within about 0.4 Å of the sum of two covalent radii. For H that is 0.3 Å, so a line's fragment may be named without an H that bridges to the surface.", "scale": "The calculation gives only differences, so each functional is made to match one measured line of each element, which no shift depends on: Al 2p3/2 at 72.7 eV from the Fermi level in aluminium (as given by Preobrajenski et al., 2021), with HSE06 made to match r²SCAN on AlCl3 gas instead; C 1s at 290.84 eV in CH4 gas (as given by Wang and Chong, 2025); O 1s at 539.9 eV in H2O gas (as given by Ozaki et al., 2016); Ga 2p3/2 at 1116.4 eV from the Fermi level in gallium (as given by the X-Ray Data Booklet), with HSE06 made to match r²SCAN on GaMe3 gas instead; Zn 2p3/2 at 1021.8 eV from the Fermi level in zinc (as given by the X-Ray Data Booklet), with HSE06 made to match r²SCAN on ZnMe2 gas instead; In 3d5/2 at 443.9 eV from the Fermi level in indium (as given by the X-Ray Data Booklet), with HSE06 made to match r²SCAN on InMe3 gas instead. ", "known_errors": "Our lab check was on OH, water and small molecules on oxides, half of them on TiO₂. r²SCAN missed 14 measured shifts between two lines of one element in one sample by 0.30 eV on average, or 11% of their mean size (HSE06 by 0.31 eV and PBEsol by 0.29 eV), and by 1.1 at most, and had the right sign in 14 of the 14 of 0.2 eV or more. It missed 4 distances between lines of unlike elements by 0.34 eV on average, or 0.16% (HSE06 by 0.26 eV and PBEsol by 0.53 eV), and by 0.5 at most. That met our own marks. It had no case like this one, with such a species on this sort of substrate, so these values' errors may be larger. The scale of Al, Ga, Zn and In is set in a metallic crystal, and carries over to other materials less well. On such scales r²SCAN's binding energies of gases were off from measurements by -0.1 to +0.1 eV for Sn, -1.2 to -0.3 eV for Ti, -1.1 to -0.3 eV for Cr, +0.3 to +0.4 eV for Fe and +0.2 to +0.9 eV for Co (at most 0.3%), and no other element was tested. A distance between such a line and another element's has that error too, and shifts between like compounds should be surer. On the molecules by which we chose the PAW files, r²SCAN's shifts differed on average from those of all-electron PySCF, whose whole core relaxes, by 0.15 eV for Al (6%; 6 molecules; 0.09 eV in the final-state part alone), 0.05 eV for C (1%; 10 molecules; 0.03 eV in the final-state part alone), 0.03 eV for O (2%; 8 molecules; 0.05 eV in the final-state part alone), 0.04 eV for Ga (2%; 4 molecules; 0.29 eV in the final-state part alone), 0.14 eV for Zn (6%; 3 molecules; 0.29 eV in the final-state part alone) and 0.04 eV for In (2%; 3 molecules; 0.08 eV in the final-state part alone). In tests on a few insulators and semiconductors, a line moved by 0.03 eV on average and 0.16 at most with the holes twice as far apart, at the same coverage (21 holes, in PBEsol); by 0.03 eV on average and 0.10 at most with a thicker slab (9 holes, in PBEsol); by 0.01 eV on average and 0.08 at most with a finer k-mesh (15 holes, in PBEsol); by 0.03 eV on average and 0.13 at most with a cutoff of 600 eV and exact projectors (9 holes, in r²SCAN). Between our thin slabs of one compound, the distance of the substrate's own lines from each other varies by up to about 0.4 eV (0.7 in SrTiO₃). No shift of a surface species from a free molecule was checked against measurements, and such a one also has the error of the face's vacuum level. The lines are for this coverage, and include the field of the species in the other cells. In three PBEsol tests outside metals, a quarter of the coverage moved a line by 0.14 to 0.37 eV, or 14 to 27% of the species' change to the vacuum level. A line also depends on its structure: bonds 0.02 Å shorter moved one molecule's Hf 4f by 0.22 eV.", "substrate": {"about": "Its own lines are of a hole on one atom near the clean slab's middle, which is only 5 Å under its outermost atoms, moved by their initial-state shifts to the mean of that element's atoms there.", "binding_energy_eV": {"In 3d5/2": {"r²SCAN": 450.38, "HSE06": 450.5, "PBEsol": 450.19}, "Ga 2p3/2": {"r²SCAN": 1123.01, "HSE06": 1123.15, "PBEsol": 1122.76}, "Zn 2p3/2": {"r²SCAN": 1027.16, "HSE06": 1027.3, "PBEsol": 1027.0}, "O 1s": {"r²SCAN": 536.04, "HSE06": 536.05, "PBEsol": 536.09}}, "standard_deviation_of_those_atoms'_levels_in_r²SCAN_eV": {"In": 0.25, "Ga": 0.2, "Zn": 0.23, "O": 0.27}, "electronic_permittivity_in_the_slab's_middle_in_r²SCAN": 4.2, "change_of_the_vacuum_level_from_the_clean_face's_in_r²SCAN_eV": -0.49}, "lines": [{"line": "Al 2p3/2", "atom": "Al1", "which_is": "Al in C4H10Al, bonded to 2 C, and to 2 O of the surface", "atoms_like_it_with_itself": 1, "bond_lengths_ang": {"C": [1.97, 1.99], "surface O": [1.76, 1.87]}, "height_over_the_clean_face's_outermost_heavy_atom_ang": -0.1, "binding_energy_eV": {"r²SCAN": 78.17, "HSE06": 78.12, "PBEsol": 78.06}, "shifts": [{"from": "free AlEt3's Al bonded to 3 C", "eV": {"r²SCAN": -0.73, "HSE06": -0.75, "PBEsol": -0.82}, "initial-state_part_in_r²SCAN_eV": 0.41, "final-state_part_in_r²SCAN_eV": -1.14}], "in_r²SCAN": {"bader_charge_without_and_with_the_hole_e": [2.35, 2.55], "species'_gain_of_bader_electrons_with_the_hole": 0.26, "correction_for_the_hole's_images_already_included_eV": 2.81}}, {"line": "C 1s", "atom": "C2", "which_is": "C in C2H5, bonded to 2 H and C, and to Ga of the surface", "atoms_like_it_with_itself": 1, "bond_lengths_ang": {"H": [1.09, 1.09], "C": [1.53], "surface Ga": [1.95]}, "height_over_the_clean_face's_outermost_heavy_atom_ang": 0.7, "binding_energy_eV": {"r²SCAN": 289.73, "HSE06": 289.79, "PBEsol": 289.81}, "shifts": [{"from": "free AlEt3's C bonded to 2 H, C and Al", "eV": {"r²SCAN": 0.37, "HSE06": 0.39, "PBEsol": 0.33}, "initial-state_part_in_r²SCAN_eV": 1.56, "final-state_part_in_r²SCAN_eV": -1.19}], "in_r²SCAN": {"bader_charge_without_and_with_the_hole_e": [-0.36, -1.19], "species'_gain_of_bader_electrons_with_the_hole": 0.4, "correction_for_the_hole's_images_already_included_eV": 2.91}}, {"line": "C 1s", "atom": "C3", "which_is": "C in C4H10Al, bonded to 2 H, C and Al", "atoms_like_it_with_itself": 1, "bond_lengths_ang": {"H": [1.1, 1.1], "C": [1.53], "Al": [1.97]}, "height_over_the_clean_face's_outermost_heavy_atom_ang": 1.1, "binding_energy_eV": {"r²SCAN": 288.69, "HSE06": 288.75, "PBEsol": 288.77}, "shifts": [{"from": "free AlEt3's C bonded to 2 H, C and Al", "eV": {"r²SCAN": -0.67, "HSE06": -0.65, "PBEsol": -0.71}, "initial-state_part_in_r²SCAN_eV": 0.32, "final-state_part_in_r²SCAN_eV": -0.99}], "in_r²SCAN": {"bader_charge_without_and_with_the_hole_e": [-0.68, -1.31], "species'_gain_of_bader_electrons_with_the_hole": 0.13, "correction_for_the_hole's_images_already_included_eV": 2.98}}, {"line": "C 1s", "atom": "C4", "which_is": "C in C4H10Al, bonded to 2 H, C and Al", "atoms_like_it_with_itself": 1, "bond_lengths_ang": {"H": [1.1, 1.1], "C": [1.54], "Al": [1.99]}, "height_over_the_clean_face's_outermost_heavy_atom_ang": 0.5, "binding_energy_eV": {"r²SCAN": 288.92, "HSE06": 289.01, "PBEsol": 288.96}, "shifts": [{"from": "free AlEt3's C bonded to 2 H, C and Al", "eV": {"r²SCAN": -0.44, "HSE06": -0.39, "PBEsol": -0.52}, "initial-state_part_in_r²SCAN_eV": 0.72, "final-state_part_in_r²SCAN_eV": -1.16}], "in_r²SCAN": {"bader_charge_without_and_with_the_hole_e": [-0.56, -1.28], "species'_gain_of_bader_electrons_with_the_hole": 0.13, "correction_for_the_hole's_images_already_included_eV": 2.88}}, {"line": "C 1s", "atom": "C5", "which_is": "C in C4H10Al, bonded to 3 H and C", "atoms_like_it_with_itself": 1, "bond_lengths_ang": {"H": [1.09, 1.09, 1.1], "C": [1.53]}, "height_over_the_clean_face's_outermost_heavy_atom_ang": 0.3, "binding_energy_eV": {"r²SCAN": 289.64, "HSE06": 289.68, "PBEsol": 289.58}, "shifts": [{"from": "free AlEt3's C bonded to 3 H and C", "eV": {"r²SCAN": -0.71, "HSE06": -0.68, "PBEsol": -0.78}, "initial-state_part_in_r²SCAN_eV": 0.56, "final-state_part_in_r²SCAN_eV": -1.27}], "in_r²SCAN": {"bader_charge_without_and_with_the_hole_e": [0.04, -1.09], "species'_gain_of_bader_electrons_with_the_hole": 0.09, "correction_for_the_hole's_images_already_included_eV": 2.88}}, {"line": "C 1s", "atom": "C6", "which_is": "C in C4H10Al, bonded to 3 H and C", "atoms_like_it_with_itself": 1, "bond_lengths_ang": {"H": [1.09, 1.1, 1.1], "C": [1.54]}, "height_over_the_clean_face's_outermost_heavy_atom_ang": 0.8, "binding_energy_eV": {"r²SCAN": 290.25, "HSE06": 290.32, "PBEsol": 290.15}, "shifts": [{"from": "free AlEt3's C bonded to 3 H and C", "eV": {"r²SCAN": -0.1, "HSE06": -0.03, "PBEsol": -0.21}, "initial-state_part_in_r²SCAN_eV": 1.16, "final-state_part_in_r²SCAN_eV": -1.26}], "in_r²SCAN": {"bader_charge_without_and_with_the_hole_e": [0.02, -1.1], "species'_gain_of_bader_electrons_with_the_hole": 0.11, "correction_for_the_hole's_images_already_included_eV": 2.93}}, {"line": "C 1s", "atom": "C7", "which_is": "C in C2H5, bonded to 3 H and C", "atoms_like_it_with_itself": 1, "bond_lengths_ang": {"H": [1.09, 1.09, 1.1], "C": [1.53]}, "height_over_the_clean_face's_outermost_heavy_atom_ang": 1.2, "binding_energy_eV": {"r²SCAN": 290.62, "HSE06": 290.67, "PBEsol": 290.56}, "shifts": [{"from": "free AlEt3's C bonded to 3 H and C", "eV": {"r²SCAN": 0.27, "HSE06": 0.32, "PBEsol": 0.19}, "initial-state_part_in_r²SCAN_eV": 1.34, "final-state_part_in_r²SCAN_eV": -1.07}], "in_r²SCAN": {"bader_charge_without_and_with_the_hole_e": [0.01, -1.08], "species'_gain_of_bader_electrons_with_the_hole": 0.2, "correction_for_the_hole's_images_already_included_eV": 3.01}}, {"line": "O 1s", "atom": "O8", "which_is": "surface O bonded to 3 Zn, and to Al of the species", "atoms_like_it_with_itself": 1, "bond_lengths_ang": {"Zn": [1.85, 1.93, 2.13], "species Al": [1.87]}, "height_over_the_clean_face's_outermost_heavy_atom_ang": -1.6, "binding_energy_eV": {"r²SCAN": 536.84, "HSE06": 536.8, "PBEsol": 536.95}, "shifts": [{"from": "the substrate's own line", "eV": {"r²SCAN": 0.8, "HSE06": 0.75, "PBEsol": 0.86}, "initial-state_part_in_r²SCAN_eV": 0.57, "final-state_part_in_r²SCAN_eV": 0.23}], "in_r²SCAN": {"bader_charge_without_and_with_the_hole_e": [-1.36, -0.85], "correction_for_the_hole's_images_already_included_eV": 2.65}}, {"line": "Ga 2p3/2", "atom": "Ga9", "which_is": "surface Ga bonded to 3 O, and to C of the species", "atoms_like_it_with_itself": 1, "bond_lengths_ang": {"O": [1.85, 1.9, 1.94], "species C": [1.95]}, "height_over_the_clean_face's_outermost_heavy_atom_ang": -1.0, "binding_energy_eV": {"r²SCAN": 1123.1, "HSE06": 1123.2, "PBEsol": 1122.92}, "shifts": [{"from": "the substrate's own line", "eV": {"r²SCAN": 0.08, "HSE06": 0.04, "PBEsol": 0.17}, "initial-state_part_in_r²SCAN_eV": -0.05, "final-state_part_in_r²SCAN_eV": 0.13}], "in_r²SCAN": {"bader_charge_without_and_with_the_hole_e": [1.67, 2.0], "correction_for_the_hole's_images_already_included_eV": 2.73}}, {"line": "Zn 2p3/2", "atom": "Zn10", "which_is": "surface Zn bonded to 5 O", "atoms_like_it_with_itself": 1, "bond_lengths_ang": {"O": [1.95, 1.99, 2.13, 2.17, 2.25]}, "height_over_the_clean_face's_outermost_heavy_atom_ang": -3.0, "binding_energy_eV": {"r²SCAN": 1027.33, "HSE06": 1027.46, "PBEsol": 1027.15}, "shifts": [{"from": "the substrate's own line", "eV": {"r²SCAN": 0.17, "HSE06": 0.16, "PBEsol": 0.15}, "initial-state_part_in_r²SCAN_eV": -0.04, "final-state_part_in_r²SCAN_eV": 0.21}], "in_r²SCAN": {"bader_charge_without_and_with_the_hole_e": [1.33, 1.91], "correction_for_the_hole's_images_already_included_eV": 2.55}}, {"line": "O 1s", "atom": "O11", "which_is": "surface O bonded to Ga and Zn, and to Al of the species", "atoms_like_it_with_itself": 1, "bond_lengths_ang": {"Ga": [1.79], "Zn": [2.17], "species Al": [1.76]}, "height_over_the_clean_face's_outermost_heavy_atom_ang": -1.1, "binding_energy_eV": {"r²SCAN": 535.92, "HSE06": 535.87, "PBEsol": 535.98}, "shifts": [{"from": "the substrate's own line", "eV": {"r²SCAN": -0.12, "HSE06": -0.18, "PBEsol": -0.1}, "initial-state_part_in_r²SCAN_eV": -0.57, "final-state_part_in_r²SCAN_eV": 0.45}], "in_r²SCAN": {"bader_charge_without_and_with_the_hole_e": [-1.43, -0.84], "correction_for_the_hole's_images_already_included_eV": 2.68}}], "agreement_of_the_functionals": {"shifts_whose_sign_they_agree_on": 9, "shifts_whose_sign_they_disagree_on": 0, "other_shifts_within_0.1_eV_of_zero_in_one_or_more": 2, "their_mean_span": "0.10 eV, or 25% of the shifts' mean size"}, "clean_face's_top_atoms'_binding_energies_in_r²SCAN_eV": ["Ga bonded to 4 O, 2.5 Å deep: 1122.68", "Ga bonded to 4 O, 1.2 Å deep: 1123.17", "Zn bonded to 3 O, 3.0 Å deep: 1027.48", "Zn bonded to 3 O, 1.9 Å deep: 1028.13", "O bonded to Ga and In, 0.0 Å deep: 535.19", "O bonded to 2 Ga and Zn, 3.1 Å deep: 536.43", "O bonded to Zn and 2 Ga, 0.9 Å deep: 537.14", "O bonded to Ga, Zn and In, 2.0 Å deep: 536.06", "O bonded to Ga, Zn and In, 2.1 Å deep: 536.50", "O bonded to 3 Ga, 2.8 Å deep: 535.98", "O bonded to 3 Ga, 1.5 Å deep: 537.15", "O bonded to 2 Ga, 0.4 Å deep: 535.70"], "structure": {"about": "In Å, with z along the outward normal. The atoms with lines are numbered, and the rest of the species and the slab's nearest atoms follow.", "cell_ang": [[10.829, 0.0, 0.0], [0.318, 10.751, 0.0], [0.0, 0.0, 24.0]], "atoms": ["Al1 0.00 0.00 0.00", "C2 4.07 -2.14 0.87", "C3 -0.35 -1.52 1.20", "C4 -0.48 1.84 0.59", "C5 -0.25 -2.86 0.45", "C6 -1.97 2.00 0.95", "C7 4.33 -0.72 1.36", "O8 -1.13 -0.27 -1.47", "Ga9 4.93 -2.43 -0.86", "Zn10 0.46 -0.46 -2.88", "O11 1.46 -0.15 -0.98", "H -2.27 3.01 1.24", "H -2.63 1.74 0.11", "H -2.24 1.34 1.77", "H 0.13 2.14 1.45", "H -0.17 2.55 -0.20", "H 0.75 -3.03 0.04", "H -0.49 -3.73 1.07", "H -0.93 -2.90 -0.42", "H -1.35 -1.44 1.66", "H 0.34 -1.53 2.04", "H 5.40 -0.51 1.46", "H 3.91 0.04 0.70", "H 3.88 -0.54 2.34", "H 3.00 -2.33 0.78", "H 4.47 -2.87 1.57", "Ga 3.02 0.06 -1.83", "O 4.32 -1.26 -2.15", "Zn -2.82 -0.98 -1.33", "O 5.38 -4.17 -1.50", "Zn -1.71 1.41 -2.24", "O 6.86 -2.25 -0.77", "O 2.30 -0.30 -3.50", "O -0.23 -1.72 -4.27", "O -0.66 1.20 -3.90", "In 9.30 -6.00 -0.95", "O 11.25 -5.72 -0.80", "O -1.77 3.25 -2.28", "O 7.78 -5.21 0.08", "Zn -1.03 -0.09 -5.26", "O 7.13 0.51 -2.37", "Ga 7.25 -4.03 -1.14", "O 8.56 -4.38 -2.46", "Zn 5.76 1.77 -1.84", "O 3.89 1.66 -1.97", "Zn 0.93 -1.91 -5.85", "O 6.21 3.58 -1.91", "O 11.69 -7.37 -3.35", "Ga 3.63 -1.49 -4.05", "O 3.71 -3.34 -4.05"]}, "run_times": ["the ground state of a slab in VASP, in PBEsol and then r²SCAN and then HSE06, with its answer to a field (115 atoms): 1,099 s on 16 vCPUs (AMD EPYC).", "a core hole of a slab in VASP, in PBEsol and then r²SCAN and then HSE06, 11 runs (115 atoms): 882 to 1,268 s each on 16 vCPUs (AMD EPYC, Intel Xeon)."]}